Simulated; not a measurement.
{"formula": "BaTe2F10", "space_group": "C2/c", "property": "point defect", "of": {"defect": "Te on Ba's site"}, "method": {"name": "r²SCAN+rVV10 supercell at one k-point, searched from several starting structures in PBEsol, corrected for its size, and set against HSE06's band edges", "program": "VASP 6.6.1, with our DFT code for the band edges and the permittivity, and pydefect 0.10.1 for the correction"}, "notes": ["Charges from +4 to −4 were calculated, in a supercell of 78 atoms whose images lie 10.0 Å apart. There, at one mean-value k-point, away from Γ, VASP relaxed 38 defect structures with PBEsol, and then, with r²SCAN+rVV10, the best at each charge that the defect held. A relaxation stops, often at its first step in the second functional, once it is predicted to gain under 4 meV more in the first or 8 meV in the second, and that gain is counted. One that runs out of steps may have up to 50 meV left. The size correction (after Kumagai and Oba) uses a static permittivity of 6.4 to 10.0 by axis.", "Each charge's spin was chosen at a k-point that splits degenerate levels, and in PBEsol unless another came close there, so a higher one may be the true one. Only the nearest neighbours are listed, so longer bonds may be left out.", "The remaining notes are on the crystal's structure and ground state.", "The gap of a halide in r²SCAN+rVV10 is typically 25 to 35% too narrow, by our tests."], "caution": "Some of these results are doubtful; see the notes after them.", "structure": {"cell": {"a": 17.112, "b": 4.816, "c": 9.992, "beta": 111.54}, "sites": [["Ba", "4e", 0, 0.04, 0.25], ["Te", "8f", 0.1606, 0.452, 0.5642], ["F", "8f", 0.061, 0.2538, 0.555], ["F", "8f", 0.0737, 0.4389, 0.8695], ["F", "8f", 0.1094, 0.2747, 0.1522], ["F", "8f", 0.1676, 0.0968, 0.4625], ["F", "8f", 0.2024, 0.2612, 0.7485]], "relaxed_in": "r²SCAN+rVV10", "starting_structure": "a calculated one from the Materials Project"}, "values": {"stable_charges": null, "transition_levels": null, "formation_energy_with_fermi_level_at_valence_band_top_eV": null, "formation_energy_with_fermi_level_in_mid_gap_eV": null}, "ground_state": {"method": "r²SCAN+rVV10", "program": "our DFT code", "energy_above_hull_meV_per_atom": 0, "magnetic_order": "none"}, "notes_on_the_results": {"notes": ["The band edges are HSE06's, by our DFT code, 6.6 eV apart. Aligned by the mean electrostatic potential, HSE06's valence-band top lies 0.64 eV below r²SCAN+rVV10's, and its conduction-band bottom 0.41 eV above r²SCAN+rVV10's, whose gap is 5.51 eV with the supercell's settings. These values leave out spin–orbit coupling, which narrows the ground state's gap by 0.10 eV. Unless it is said below, a deep level stays put while those edges move, so its depth changes by that edge's shift.", "The defect's levels aren't settled, since at a charge of +4 the whole cell rearranged. Started from the same rearrangement, the perfect supercell gains nothing that matters in PBEsol, so the rearrangement is the defect's own, and reaches too far for this cell.", "The study goes on without counting those runs of the defect, so none of the numbers below is settled. That leaves no calculated state at a charge of +4, though one there may be stable. It may lie far lower, so any formation energy below may be far too high, and any charge beyond those that were calculated is a guess. As the Fermi level rises through the gap, the defect's charge goes from +2 to +1, then 0, then −2, then −3, then −4. (+2/+1) lies 3.08 eV above the valence-band top and 3.47 eV below the conduction-band bottom. (+1/0) lies 3.41 eV above the valence-band top and 3.15 eV below the conduction-band bottom. (0/−2) lies 4.03 eV above the valence-band top and 2.53 eV below the conduction-band bottom. It takes more than one electron at once (negative U), and there the charge −1 lies 0.15 eV higher. (−2/−3) lies 4.76 eV above the valence-band top and 1.80 eV below the conduction-band bottom. (−3/−4) lies 5.28 eV above the valence-band top and 1.28 eV below the conduction-band bottom.", "At a charge of +2, it has 9 F at 1.86 to 2.83 Å, where Ba had 12 F at 2.66 to 3.02 Å (of which 3 F are now 3.41 to 3.84 Å away), and lies 0.4 Å off the site, and one F atom has moved 1.4 Å towards the defect's site. At a charge of +1, with one unpaired electron and 76% of the atoms' spin on one Te, it has 8 F at 1.90 to 3.06 Å, where Ba had 12 F at 2.66 to 3.02 Å (of which 4 F are now 3.04 to 3.47 Å away), and lies 0.6 Å off the site, and one F atom has moved 0.8 Å towards the defect's site. At a charge of 0, it has 4 F at 1.95 to 3.09 Å, where Ba had 12 F at 2.66 to 3.02 Å (of which 8 F are now 2.99 to 3.62 Å away), and lies 0.7 Å off the site. At a charge of −2, with two unpaired electrons and 80% of the atoms' spin on one Te, it has 10 F at 2.70 to 3.26 Å and 1 Te at 3.03 Å, where Ba had 12 F at 2.66 to 3.02 Å (of which 2 F are now 3.40 to 3.57 Å away), and lies 0.5 Å off the site, and one F atom has moved 0.8 Å away from the defect's site. At a charge of −3, with one unpaired electron and 81% of the atoms' spin on one Te, it has 1 Te at 2.75 Å and 8 F at 2.88 to 3.32 Å, where Ba had 12 F at 2.66 to 3.02 Å (of which 5 F are now 3.49 to 4.28 Å away), and lies 1.3 Å off the site, and 3 F atoms have moved 0.9 to 1.2 Å away from the defect's site.", "Formation energy, not settled: 2.17 eV with the Fermi level in mid-gap (−4.19 eV at the valence-band top and −5.84 eV at the conduction-band bottom), under the conditions of growth that favour the defect most, with chemical potentials, counted from the elements at 0 K, of 0.00 eV for Te and −7.99 eV for Ba, in equilibrium with elemental Te and solid TeF₄ from the Materials Project. Under the conditions that favour it least, it costs 3.31 eV more. Where the energy is below zero, the defect would form until it had moved the Fermi level.", "At a charge of 0 the defect can capture a hole from the valence-band top, which frees 3.41 eV. Its luminescence isn't settled, since its levels aren't, so these numbers are only for information. The atoms then move, by 5.9 amu^½ Å in mass-weighted distance, and give 1.24 eV to phonons, so the emission peaks at 2.17 eV. Of that relaxation, 0.48 eV is the correction for the cell's size, mostly for the ions' polarisation beyond it. The motion and its forces are only those within the cell. By the forces that set off that motion, the phonons' mean energy is 45 meV, and so the Huang–Rhys factor is 27. That makes the band 0.56 eV wide at half its height in the cold, and 0.66 eV at 300 K. The two states' parabolas cross 0.95 eV up, which is the classical barrier to capture without light. Any error in HSE06's gap passes into these energies.", "At a charge of +4 and −4 at least one starting structure didn't settle, or rearranged the whole cell, and is left out.", "These further numbers aren't settled. A state at a charge of +4 isn't counted, since the whole cell rearranged. If it is counted, then by r²SCAN+rVV10's own states, at +4, +3, +2, +1, 0, −1, −2, −3 and −4, (+4/+2) lies 0.89 eV above the valence-band top."], "on_the_method": {"known_error": "This sort of defect wasn't checked systematically, but donors' levels deeper than 0.1 eV were 0.4 eV from measured ones on average, and anion vacancies' 0.6 eV; formation energies were 0.5 eV off for Schottky and Frenkel pairs, nearly all in halides, and a like calculation of neutral oxygen vacancies was 0.8 eV off."}}, "run_times": {"this_property": ["Our DFT code, r²SCAN single point (26 atoms, 30 k-points): 13 s on 4 vCPUs (AMD EPYC).", "Our DFT code, r²SCAN single point (26 atoms, 108 k-points): 18 s on 16 vCPUs (AMD EPYC).", "Our DFT code, r²SCAN single point with band energies, 3 runs (26 atoms, 30 k-points): from 12 s (bands at 33 k-points) to 14 s (bands at 67 k-points) on 16 vCPUs (AMD EPYC), summing to 39 s.", "Our DFT code, HSE06 single point with band energies (26 atoms, 16 k-points, bands at 4 k-points): 2.2 min on 16 vCPUs (AMD EPYC).", "Our DFT code, r²SCAN single point with band energies (26 atoms, 60 k-points, bands at 4 k-points): 23 s on 4 vCPUs (Intel Xeon 6975P-C).", "Our DFT code, r²SCAN DFPT Γ-point phonons, permittivity and Born charges with their ground state (26 atoms, 30 k-points, further k-points of its own for the field's response): 77 s on 16 vCPUs (AMD EPYC).", "pydefect, finite-size charge corrections, 40 runs: 2 to 4 s each on 4 vCPUs, summing to 1.8 min.", "Its runs, timed or not, include those on the perfect crystal, and any on an element, but not those behind its hull of competing phases."]}}